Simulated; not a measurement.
{"material": "PtSeTe on PtSe₂", "family": "stacked monolayers of transition-metal dichalcogenides", "design": {"first": "PtSe2", "second": "PtSeTe"}, "what": "The band offsets of one monolayer on another. The barrier for an electron is the second sheet's conduction edge less the first's, and for a hole the first's valence edge less the second's. Where a sheet's two faces are of different elements, the one named last faces the other sheet. A polar sheet's free structure may be given either way up. No sheet's stability was tested. Structures are Cartesian, in Å.", "method": "Each free sheet is relaxed in r²SCAN+rVV10 within its structure type, after a rough relaxation in PBEsol. Its band edges against the vacuum are HSE06's, with r²SCAN's shift by spin–orbit coupling. A slightly strained common cell, relaxed in r²SCAN+rVV10, adds the dipole that joining makes. It stands for a twisted or incommensurate stack, on which the spacing and binding depend. The sheets' mixing of states and screening of each other are left out, as are excitons, and an alloy is one ordered cell. All is in VASP, without spin polarisation.", "check_against_measurements": {"summary": "Five measured barriers for electrons, all between dichalcogenides of Mo, W or Pt, were missed by 0.07 eV on average, and the difference between two that share a sheet by 0.13 eV, against 0.29 for predicting no change. Three are differences of excitons' energies that neglect their binding, so are probably too small (Baranowski 2017, Catanzaro 2023, Zhao 2024), one is converted from a valence offset (Li 2021, with Goryca 2019's gaps), and the only one from tunnelling spectra was missed by 0.26 eV (Zhang 2025). No polar sheet, no sheet of Zr, Hf or Pd, and no gap or binding energy was checked.", "properties": {"barrier for electrons": {"bar": "missed, with only five measured junctions and four independent changes, where it asks for six of each (their error in a change was 0.13 eV, against 0.29 for predicting none)", "least_change_taken_as_resolved": "0.3 eV"}}, "failed": {"barrier for holes": "an error in a change of 1.12 eV, against a bar of 0.35 and 1.07 for predicting no change, mostly through three doubtful measurements among nine"}}, "caution": "Some of these results are doubtful; see the notes after them.", "first": {"name": "PtSe2", "formula": "PtSe2", "structure_type": "octahedra, like CdI₂", "edges_against_the_facing_vacuum_eV": {"r2SCAN": {"valence": -5.928, "conduction": -4.34}, "HSE06": {"valence": -6.099, "conduction": -4.167}, "HSE06_with_spin_orbit_shift": {"valence": -5.895, "conduction": -4.154}}, "edges_in_this_cell's_zone": ["Γ", "0.49 Å⁻¹ from Γ"], "gap_eV": 1.741, "least_direct_gap_eV": 2.075, "vacuum_rise_from_far_to_facing_side_eV": 0.0, "before_relaxing": {"symbols": ["Se", "Pt", "Se"], "cell": [[3.6608, 0.0, 0.0], [-1.8304, 3.170346, 0.0], [0.0, 0.0, 16.888908]], "positions": [[-0.0, 2.113564, 7.0], [0.0, 0.0, 8.444454], [1.8304, 1.056782, 9.888908]]}, "relaxed": {"symbols": ["Se", "Pt", "Se"], "cell": [[3.688999, 0.0, 0.0], [-1.844499, 3.194767, 0.0], [0.0, 0.0, 16.65252]], "positions": [[-0.0, 2.129845, 7.0], [-0.0, 0.0, 8.32626], [1.844499, 1.064922, 9.65252]]}}, "second": {"name": "PtSeTe", "formula": "PtTeSe", "structure_type": "octahedra, like CdI₂", "edges_against_the_facing_vacuum_eV": {"r2SCAN": {"valence": -4.976, "conduction": -3.849}, "HSE06": {"valence": -5.115, "conduction": -3.682}, "HSE06_with_spin_orbit_shift": {"valence": -4.844, "conduction": -3.713}}, "edges_in_this_cell's_zone": ["Γ", "0.82 Å⁻¹ from Γ"], "gap_eV": 1.131, "least_direct_gap_eV": 1.656, "vacuum_rise_from_far_to_facing_side_eV": -0.883, "before_relaxing": {"symbols": ["Se", "Pt", "Te"], "cell": [[3.6608, 0.0, 0.0], [-1.8304, 3.170346, 0.0], [0.0, 0.0, 17.188142]], "positions": [[-0.0, 2.113564, 7.0], [0.0, 0.0, 8.444454], [1.8304, 1.056782, 10.188142]]}, "relaxed": {"symbols": ["Se", "Pt", "Te"], "cell": [[3.832608, 0.0, 0.0], [-1.916304, 3.319136, 0.0], [0.0, 0.0, 16.727501]], "positions": [[-0.0, 2.212757, 7.0], [-0.0, 0.0, 8.309944], [1.916304, 1.106379, 9.727501]]}}, "alignment": "type II, with electrons in PtSe₂ and holes in PtSeTe, 0.89 eV apart", "barriers_from_first_into_second_eV": {"electron": 0.244, "hole": -0.853}, "stack": {"principal_strains": [[-0.0009, -0.0009], [0.0009, 0.0009]], "spacing_A": 3.58, "rigid_binding_meV_per_A2": 15.11, "rise_of_second_sheet_by_the_dipole_eV": -0.198, "before_relaxing": {"symbols": ["Se", "Pt", "Se", "Se", "Pt", "Se", "Se", "Pt", "Se", "Se", "Pt", "Se", "Se", "Pt", "Se", "Se", "Pt", "Se", "Se", "Pt", "Se", "Se", "Pt", "Se", "Se", "Pt", "Se", "Se", "Pt", "Se", "Se", "Pt", "Se", "Se", "Pt", "Se", "Se", "Pt", "Se", "Se", "Pt", "Te", "Se", "Pt", "Te", "Se", "Pt", "Te", "Se", "Pt", "Te", "Se", "Pt", "Te", "Se", "Pt", "Te", "Se", "Pt", "Te", "Se", "Pt", "Te", "Se", "Pt", "Te", "Se", "Pt", "Te", "Se", "Pt", "Te", "Se", "Pt", "Te"], "cell": [[13.288715, 0.0, 0.0], [-6.644358, 11.508365, 0.0], [0.0, 0.0, 22.809021]], "positions": [[-1.533313, 9.147675, 7.0], [-3.066627, 10.623107, 8.32626], [-3.577731, 8.557503, 9.65252], [2.044418, 8.262416, 7.0], [0.511104, 9.737848, 8.32626], [-0.0, 7.672244, 9.65252], [5.622149, 7.377157, 7.0], [4.088835, 8.852589, 8.32626], [3.577731, 6.786985, 9.65252], [9.19988, 6.491898, 7.0], [7.666566, 7.96733, 8.32626], [7.155462, 5.901727, 9.65252], [-0.511104, 5.60664, 7.0], [-2.044418, 7.082071, 8.32626], [-2.555522, 5.016468, 9.65252], [3.066627, 4.721381, 7.0], [1.533313, 6.196812, 8.32626], [1.022209, 4.131209, 9.65252], [6.644358, 3.836122, 7.0], [5.111044, 5.311553, 8.32626], [4.59994, 3.24595, 9.65252], [10.222088, 2.950863, 7.0], [8.688775, 4.426294, 8.32626], [8.177671, 2.360691, 9.65252], [0.511105, 2.065604, 7.0], [-1.022209, 3.541036, 8.32626], [11.755402, 1.475432, 9.65252], [4.088836, 1.180345, 7.0], [2.555522, 2.655777, 8.32626], [2.044418, 0.590173, 9.65252], [7.666567, 0.295086, 7.0], [6.133253, 1.770518, 8.32626], [-1.022209, 11.21328, 9.65252], [4.59994, 10.918193, 7.0], [9.710984, 0.885259, 8.32626], [2.555522, 10.328021, 9.65252], [-5.111044, 10.032934, 7.0], [0.0, 0.0, 8.32626], [6.133253, 9.442762, 9.65252], [4.739571, 7.842244, 15.809021], [3.632178, 9.760304, 14.499077], [2.524786, 7.842243, 13.08152], [8.06175, 5.924183, 15.809021], [6.954357, 7.842244, 14.499077], [5.846964, 5.924182, 13.08152], [-1.904786, 7.842244, 15.809021], [-3.012179, 9.760304, 14.499077], [-4.119572, 7.842243, 13.08152], [1.417392, 5.924183, 15.809021], [0.31, 7.842244, 14.499077], [-0.797393, 5.924182, 13.08152], [4.739571, 4.006122, 15.809021], [3.632178, 5.924183, 14.499077], [2.524786, 4.006122, 13.08152], [8.06175, 2.088061, 15.809021], [6.954357, 4.006122, 14.499077], [5.846964, 2.088061, 13.08152], [11.383929, 0.17, 15.809021], [10.276536, 2.088061, 14.499077], [9.169143, 0.17, 13.08152], [-1.904786, 4.006122, 15.809021], [-3.012179, 5.924183, 14.499077], [9.169143, 4.006122, 13.08152], [1.417393, 2.088061, 15.809021], [0.31, 4.006122, 14.499077], [-0.797393, 2.088061, 13.08152], [4.739571, 0.17, 15.809021], [3.632179, 2.088061, 14.499077], [2.524786, 0.17, 13.08152], [1.417392, 9.760305, 15.809021], [6.954357, 0.17, 14.499077], [-0.797393, 9.760304, 13.08152], [-5.226965, 9.760305, 15.809021], [0.31, 0.17, 14.499077], [5.846964, 9.760304, 13.08152]]}, "relaxed": {"symbols": ["Se", "Pt", "Se", "Se", "Pt", "Se", "Se", "Pt", "Se", "Se", "Pt", "Se", "Se", "Pt", "Se", "Se", "Pt", "Se", "Se", "Pt", "Se", "Se", "Pt", "Se", "Se", "Pt", "Se", "Se", "Pt", "Se", "Se", "Pt", "Se", "Se", "Pt", "Se", "Se", "Pt", "Se", "Se", "Pt", "Te", "Se", "Pt", "Te", "Se", "Pt", "Te", "Se", "Pt", "Te", "Se", "Pt", "Te", "Se", "Pt", "Te", "Se", "Pt", "Te", "Se", "Pt", "Te", "Se", "Pt", "Te", "Se", "Pt", "Te", "Se", "Pt", "Te", "Se", "Pt", "Te"], "cell": [[13.288715, 0.0, 0.0], [-6.644358, 11.508365, 0.0], [0.0, 0.0, 22.96612]], "positions": [[-1.533503, 9.148586, 7.003621], [-3.065179, 10.625348, 8.330331], [-3.572921, 8.564431, 9.654552], [2.042493, 8.261819, 7.004487], [0.510514, 9.737553, 8.335761], [0.001526, 7.674223, 9.669337], [5.622812, 7.376786, 7.001622], [4.087306, 8.849898, 8.331919], [3.582254, 6.780968, 9.664977], [9.20344, 6.48796, 7.001989], [7.669464, 7.96552, 8.32787], [7.164216, 5.900142, 9.661084], [-0.510749, 5.605359, 7.005091], [-2.042553, 7.082088, 8.335327], [-2.556614, 5.016972, 9.666908], [3.068905, 4.724737, 7.003482], [1.532837, 6.196749, 8.337691], [1.017062, 4.130546, 9.665635], [6.646199, 3.83632, 7.0], [5.112557, 5.311988, 8.33395], [4.599082, 3.248795, 9.665657], [10.222441, 2.948719, 7.001427], [8.690806, 4.424804, 8.333657], [8.175903, 2.358697, 9.667502], [0.510739, 2.067722, 7.002633], [-1.023337, 3.541555, 8.334942], [11.745621, 1.469974, 9.655347], [4.089138, 1.183401, 7.000819], [2.55516, 2.659486, 8.331707], [2.038757, 0.597028, 9.649133], [7.662537, 0.29535, 7.001648], [6.132386, 1.77189, 8.333597], [-1.021952, 11.22085, 9.663945], [4.596016, 10.916569, 7.001601], [9.70778, 0.883584, 8.331671], [2.555341, 10.32332, 9.662413], [-5.10974, 10.03306, 7.001462], [-0.001664, -0.000274, 8.326616], [6.137886, 9.436467, 9.645402], [4.736975, 7.843106, 15.964309], [3.628328, 9.761692, 14.656785], [2.519027, 7.845069, 13.23714], [8.062639, 5.923755, 15.962699], [6.952085, 7.840956, 14.656893], [5.838512, 5.924218, 13.238619], [-1.903595, 7.839894, 15.965069], [-3.01067, 9.756937, 14.657014], [-4.124136, 7.834355, 13.246566], [1.417757, 5.92582, 15.96612], [0.309054, 7.841566, 14.655494], [-0.795052, 5.923614, 13.234184], [4.739415, 4.006943, 15.962183], [3.630862, 5.924587, 14.654868], [2.527635, 4.007565, 13.236568], [8.061801, 2.088421, 15.960723], [6.954204, 4.005945, 14.651218], [5.849075, 2.08527, 13.233785], [11.383877, 0.171349, 15.963742], [10.27625, 2.090146, 14.653158], [9.169314, 0.17578, 13.237923], [-1.90248, 4.005994, 15.963961], [-3.010965, 5.921214, 14.654721], [9.168455, 4.007704, 13.233663], [1.419123, 2.090917, 15.964208], [0.312306, 4.008493, 14.656085], [-0.790179, 2.095967, 13.245403], [4.74038, 0.169241, 15.962951], [3.634486, 2.089449, 14.6542], [2.532023, 0.164275, 13.251208], [1.415215, 9.758567, 15.964362], [6.953863, 0.168961, 14.65216], [-0.79636, 9.753018, 13.237089], [-5.226555, 9.758738, 15.964193], [0.311341, 0.171051, 14.658571], [5.841167, 9.764869, 13.254549]]}}, "notes_on_the_results": {"warnings": ["One barrier is too near zero for this method to settle the type of alignment."]}, "run_times": ["r²SCAN+rVV10 relaxation of a free sheet in VASP, on 9×9 k-points (3 atoms): 258 s on 16 vCPUs (Intel Xeon).", "r²SCAN and HSE06 bands of a free sheet in VASP, on 12×12 k-points, 2 runs (3 atoms): 87 to 101 s each on 16 vCPUs (AMD EPYC, Intel Xeon).", "r²SCAN bands of a free sheet with spin–orbit coupling in VASP, on 24×24 k-points, 2 runs (3 atoms): 111 to 518 s each on 16 vCPUs (AMD EPYC).", "r²SCAN+rVV10 relaxation of a free sheet in VASP, on 8×8 k-points (3 atoms): 278 s on 16 vCPUs (AMD EPYC).", "r²SCAN+rVV10 search for the stack's spacing in VASP, on 2×2 k-points (75 atoms): 903 s on 60 vCPUs (Intel Xeon).", "r²SCAN+rVV10 relaxation of the stack in VASP, on 2×2 k-points (75 atoms): 782 s on 60 vCPUs (Intel Xeon).", "r²SCAN+rVV10 energy and dipole of the stack in VASP, on 2×2 k-points (75 atoms): 583 s on 60 vCPUs (AMD EPYC).", "r²SCAN+rVV10 energy and dipole of the stack's lower sheet in VASP, on 2×2 k-points (39 atoms): 496 s on 60 vCPUs (AMD EPYC).", "r²SCAN+rVV10 energy and dipole of the stack's upper sheet in VASP, on 2×2 k-points (36 atoms): 227 s on 60 vCPUs (Intel Xeon)."]}